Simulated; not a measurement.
{"formula": "La2NiGaSe5", "space_group": "Cmc2_1", "property": "electric field gradients and quadrupole couplings", "method": {"name": "r²SCAN", "program": "our DFT code", "known_error": "In our tests on 74 crystals, none a known magnet or with a U, 83 quadrupole couplings lay typically 10% from the measured ones, but small ones can be far off, and in four salts with nearly degenerate d orbitals Fe's Mössbauer splittings were mostly 1.6 to 3 times too large."}, "notes": ["The gradients are for atoms at rest. Vzz is the tensor's principal value of largest size. A coupling is the size of eQVzz/h, for the isotope's tabulated quadrupole moment Q (Stone, IAEA, INDC(NDS)-0833, 2021). A site's number counts its element's sites in the structure's order.", "The gradient at Ni is less sure than the known error says. In our repeats of gradients over 0.3 × 10²¹ V/m² that passed our other checks, our DFT code's and VASP's sizes differed by over a quarter at 17 of 48 sites of Ni and 12 of 44 of Ir, against 4% of all others.", "The gradients are those of the magnetic state, whose order, uneven filling of the orbitals or slight distortion can give a site a gradient or an asymmetry that the structure's symmetry forbids. Where it makes a site's atoms differ, the largest is given. An NQR line leaves out the hyperfine field of that order, which would split it.", "The remaining notes are on the crystal's structure and ground state.", "r²SCAN can choose the wrong magnetic order, or give one to a crystal that really has none."], "caution": "Some of these results are doubtful; see the notes after them.", "structure": {"cell": {"a": 4.137, "b": 18.22, "c": 11.831}, "sites": [["La", "4a", 0, 0.1089, 0], ["La", "4a", 0, 0.1352, 0.3764], ["Ni", "4a", 0, 0.2669, 0.536], ["Ga", "4a", 0, 0.4247, 0.2327], ["Se", "4a", 0, 0.0499, 0.6249], ["Se", "4a", 0, 0.3102, 0.3392], ["Se", "4a", 0, 0.294, 0.028], ["Se", "4a", 0, 0.3602, 0.6789], ["Se", "4a", 0, 0.5039, 0.3988]], "relaxed_in": "r²SCAN", "starting_structure": "a calculated one from the Alexandria database"}, "values": {"sites": {"La1": {"Vzz_1e21_V_per_m2": -4.43, "asymmetry": 0.93, "isotope": "139La", "quadrupole_coupling_size_MHz": 22.1, "highest_NQR_line_MHz": 4.28}, "La2": {"Vzz_1e21_V_per_m2": 6.23, "asymmetry": 0.48, "isotope": "139La", "quadrupole_coupling_size_MHz": 31.0, "highest_NQR_line_MHz": 6.49}, "Ni": {"Vzz_1e21_V_per_m2": 18.4, "asymmetry": 0.57, "isotope": "61Ni", "quadrupole_coupling_size_MHz": 72.2, "highest_NQR_line_MHz": 38.0}, "Ga": {"Vzz_1e21_V_per_m2": 1.42, "asymmetry": 0.44, "Vzz_axis": "at 42° to its shortest bond (to Se)", "isotope": "69Ga", "quadrupole_coupling_size_MHz": 5.88, "highest_NQR_line_MHz": 3.04}, "Se1": {"Vzz_1e21_V_per_m2": -26.7, "asymmetry": 0.78}, "Se2": {"Vzz_1e21_V_per_m2": 25.3, "asymmetry": 0.47}, "Se3": {"Vzz_1e21_V_per_m2": -11.8, "asymmetry": 0.09}, "Se4": {"Vzz_1e21_V_per_m2": 7.98, "asymmetry": 0.43}, "Se5": {"Vzz_1e21_V_per_m2": 14.4, "asymmetry": 0.09}}}, "ground_state": {"method": "r²SCAN", "program": "our DFT code", "energy_above_hull_meV_per_atom": 90, "magnetic_order": "antiferromagnetic"}, "notes_on_the_results": {"notes": ["By Löwdin's projections, Ga's p orbital along the axis of Vzz holds 0.56 electrons, and the two across it 0.59 each on average. These counts move charge from anions to cations, so they compare only between sites with like neighbours, and to about 0.03 electron. In our tests an imbalance of under 0.2 electron followed the gradient poorly.", "Where the asymmetry is near 1, Vzz's sign and axis say little.", "The remaining notes are on the crystal's structure and ground state.", "Calculated moments can open a gap as narrow as this crystal's in one that is really a metal, as r²SCAN's do in TaSe₂, though a real gap may also be wider."]}, "run_times": {"this_property": ["Our DFT code, r²SCAN single point with electric field gradients (36 atoms, 120 k-points, spin-polarised): 11 min on 16 vCPUs (AMD EPYC).", "Our DFT code, r²SCAN single point (36 atoms, 120 k-points, spin-polarised): 14 min on 16 vCPUs (AMD EPYC).", "Together these used 6.9 vCPU-hours."]}}